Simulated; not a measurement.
{"title": "Selective deposition: a molecule's loss from a full layer of BuSH [butanethiol] on bare Ru(10-10), by heat", "notation": "A star marks what is bound to the surface. Where an atom or a bond is called the face's, it may be the layer's.", "scope": "Only a few sorts of loss were searched, and “the by-product” is whatever leaves the layer. The molecule's going back as it came isn't among them. What a scission leaves on the metal wasn't followed further. No other isomer of what leaves was searched.", "series": [{"series": "Selective deposition: a molecule's loss from a layer of BuSH [butanethiol] on each surface, by heat", "what_changes": "the surface"}, {"series": "Selective deposition: a molecule's loss from a layer of each inhibitor on bare Ru(10-10), by heat", "what_changes": "the inhibitor"}], "method": {"slab": "The slab was cut from the bulk crystal, with 8 atomic layers. The lowest 4 are held at the bulk's places. It carries a layer of C₄H₉S from BuSH, held by S–Ru bonds (BuSH → C₄H₉S* + ½ H₂), with 6 in the cell, or 6.5 per nm². Learned potentials proposed that packing, and it's full by our own criterion. For each sort of loss up to three molecules were tried, from the half that the potential finds better held (or the nearest pairs, for a disulfide), and the easiest is given. A weaker one may go sooner, and the last ones later. For this record DFT relaxed all but the 32 held atoms of the slab's 148 (Ru₆₄C₂₄H₅₄S₆), in a periodic cell of 10.79 by 10.07 Å at 122° (0.92 nm²) that is 30 Å high.", "dft": "Plane-wave PAW DFT, with a cutoff of 510 eV (around which the plane waves fade out), a 3×3 mesh of k-points centred on Γ, Gaussian smearing of 0.2 eV and a dipole correction. Each gas is one molecule in a box, at the same cutoff. Structures were converged on r²SCAN+rVV10's own forces, to 0.03 eV/Å unless a doubt says otherwise, by our optimiser, in which a learned potential only chooses the next point. Each energy is then a single point with a search for lower electronic states, magnetic ones included. The values in optB88-vdW, rev-vdW-DF2 and RPBE are such single points on r²SCAN+rVV10's structures, and not those methods' own minima or saddles. RPBE has no dispersion term, so can put a state that dispersion binds, as it does a large adsorbed molecule, far too high.", "search_for_reactions": "The sorts of reaction were chosen by rule, from the molecule's groups and the face's sites. Each was searched with the potential PET-MAD (PET-MAD-S 1.6, learned from r²SCAN without spin), with D3(BJ) added, from many conformers at a few sites of each kind, by climbing from half-made bonds and by driving them. DFT followed the likeliest paths of the likeliest sorts, going by their tops and by how firmly their products are held. A product is its own path's, and a lower one may lie at another site. A saddle has a negative curvature in DFT, and was followed down on both sides. No barrier was searched for between the layer and a path's own start. A lower path, or another reaction altogether, may exist.", "warnings": "The optimiser's points go through the program's interface for dynamics, which can warn of a trajectory's energy whenever the search jumps to an unrelated structure. A real change of electronic state at a given structure shows against its single point, and is then listed as a doubt.", "states": "All of these are r²SCAN+rVV10's, unless a key names another method. An atom's number is its place in the cell, and a bonded neighbour is any atom within about 1.3 times the sum of the covalent radii, which at a saddle can be a mere contact. Energies count from the surface before the step, with any arriving gas far away. An imaginary wavenumber is from DFT's curvature along a direction that the optimiser's model gave, so its size is a lower limit. Atoms' moments are Hirshfeld's. The dipole is the whole cell's, and is positive where its positive end is on top. Lists of vibrations hold the other atoms still, and so can give a smaller imaginary one. Positions are those of the molecule and the atoms that hold it, with the vacuum along +z."}, "known_errors": ["This method's transition states missed our check against measurements: r²SCAN+rVV10 put 18 of 19, mostly of small molecules on silicon and metals, lower against the gas than experiments do, and was off by 0.38 eV on average (76% of their mean size, or 3.7 decades in a rate at 250 °C), and rev-vdW-DF2 by 0.30 eV (59%). A second check judged r²SCAN+rVV10's mean errors by pass marks that we fixed beforehand. Its measurements are mostly of small molecules, and its desorptions mostly of weakly bound ones, near 200 K. The 55 free-energy barriers to desorption from metals were 22% off, mostly too high, which passes, but is no better than guessing one value for all (rev-vdW-DF2 was 30% off, mostly too low, and misses). Without Au and Ag r²SCAN+rVV10's error is 32%, which would miss. The 31 on bare oxides and graphite were 18% off, which passes (rev-vdW-DF2 was 29% off, and misses). The 20 prefactors of desorption were 1.5 decades off, mostly too high, which only just passes, but is no better than guessing one value for all. The 16 free-energy barriers to a first reaction on metals were 26% off, mostly too low, which misses (rev-vdW-DF2 was 26% off, mostly too low, and misses). The 14 free-energy barriers to a layer's decomposition on metals were 51% off, mostly too high, which misses, and is no better than guessing one value for all (rev-vdW-DF2 was 50% off, and misses). The worst was four times too high, in a perfect layer that left its fragments no free site, and 3 more layers gave no value. The 10 chances that a precursor reacts at a collision were 4.2 decades off, too high in 8, which misses, and is no better than guessing one value for all (rev-vdW-DF2 was 4.0 decades off, too high in 8, and misses). About half of those references are our estimates from the dose that saturates a face, whereas the calculation is for its best site. The 12 chances that H₂ or CH₄ reacts at a collision with a metal were 1.6 decades off, too high in 12, which passes (rev-vdW-DF2 was 1.0 decades off, too high in 10, and passes). The 43 full layers' densities were 27% off, which misses. On metals the outcome was right for 42 of 43 molecules that react on heating, and 18 of 27 that leave whole, which misses. Another 5 of its slowest cases hadn't ended. No rate was checked for a precursor of Mo, Ru or Hf, on a native oxide, or for any precursor on a layer.", "Outside the rates, energies are electronic ones, extrapolated to no smearing, with no zero-point, thermal or entropy terms and no spin–orbit coupling. They hold for this slab and coverage, and the slab's size wasn't varied for this case.", "The layer is one small, perfect patch, and its neighbours' rearranging adds noise to every energy. A molecule beside a gap, a step or an earlier loss may go much sooner. One that has made further bonds to the face or to its neighbours, which this layer leaves out, may go much later.", "These are calculated steps on ideal slabs, and no forecast of whether or where a film grows, even where the methods agree. A rule that we built on such steps called 22 of 50 published cases of selective deposition rightly (44%), where always saying “no selectivity” gets 25."], "doubts": ["Some of these results are doubtful; see the notes after them."], "reactions": [{"sort": "S–C scission", "equation": "C₄H₉S* → C₄H₉* + S*", "reacting_bonds": {"where_the_path's_search_began": "with the C brought to a Ru atom bonded to eight Ru and one S, for the first molecule that was tried", "bonds_to_break": ["S139–C138"], "pairs_that_the_search_drew_together": ["C138–Ru61"]}, "outcome": "One saddle was found on the path.", "doubts": ["Some of these results are doubtful; see the notes after them."], "values": [{"quantity": "energy of the highest saddle, from the surface before it", "eV": {"r²SCAN+rVV10": 0.83, "optB88-vdW": 0.68, "rev-vdW-DF2": 0.73, "RPBE": 0.55}, "agreement": "The slab's 3 methods with dispersion agree on the sign, and span 0.15 eV, or 18% of r²SCAN+rVV10's value. RPBE, without dispersion, has the same sign as r²SCAN+rVV10."}, {"quantity": "reaction energy with all the products on the surface, from the surface before it", "eV": {"r²SCAN+rVV10": 0.09, "optB88-vdW": 0.07, "rev-vdW-DF2": 0.07, "RPBE": -0.06}, "agreement": "The slab's 3 methods with dispersion agree on the sign, and span 0.02 eV, about a value near zero. RPBE, without dispersion, has the opposite sign to r²SCAN+rVV10."}], "notes": ["Where two minima follow each other on the path, the saddle between them wasn't located. They can differ in conformation or in bonding.", "In optB88-vdW the atoms' moments differ much from r²SCAN+rVV10's in the surface before the step, the saddle and the path's end.", "In rev-vdW-DF2 the atoms' moments differ much from r²SCAN+rVV10's in the surface before the step, the saddle and the path's end.", "In RPBE the atoms' moments differ much from r²SCAN+rVV10's in the surface before the step, the saddle and the path's end."], "states": [{"state": "the path's start", "is": "a minimum", "energy_eV": 0.0, "lengths_Å": {"S139–C138": 1.85, "C138–Ru61": 3.4}}, {"state": "intermediate 1", "is": "a minimum", "energy_eV": 0.66, "lengths_Å": {"S139–C138": 2.8, "C138–Ru61": 3.76}}, {"state": "the saddle", "is": "a saddle", "energy_eV": 0.83, "lengths_Å": {"S139–C138": 2.78, "C138–Ru61": 2.95}, "imaginary_wavenumber_per_cm": 124, "bonded_neighbours_Å": {"Ru61": "S139 2.44, 8 Ru at 2.61 to 2.72", "C138": "H147 1.08, H148 1.08, C137 1.50", "S139": "Ru53 2.24, Ru60 2.33, Ru55 2.43, Ru61 2.44"}, "bader_charges_e": {"Ru61": 0.1, "C138": -0.13, "S139": -0.49}, "moments_muB": {"cell": -0.18, "Ru61": -0.26, "C138": 0.39, "S139": 0.01}, "work_function_eV": 3.02, "dipole_e_Å": 0.95}, {"state": "the path's end", "is": "a minimum", "energy_eV": 0.09, "lengths_Å": {"S139–C138": 3.18, "C138–Ru61": 2.14}, "bonded_neighbours_Å": {"Ru61": "C138 2.14, S139 2.45, 8 Ru at 2.59 to 2.72", "C138": "H148 1.09, H147 1.09, C137 1.52, Ru61 2.14", "S139": "Ru53 2.25, Ru60 2.34, Ru61 2.45, Ru55 2.50"}, "bader_charges_e": {"Ru61": 0.23, "C138": -0.17, "S139": -0.51}, "moments_muB": {"cell": -0.04, "Ru61": -0.03, "C138": 0.0, "S139": 0.0}, "work_function_eV": 2.96, "dipole_e_Å": 0.98}], "vibrations_at_its_top": {"method": "r²SCAN+rVV10, harmonic, with imaginary wavenumbers written as negative", "moving_atoms": "C4H9Ru", "zero_point_energy_less_the_reactants_eV": -0.1, "wavenumbers_per_cm": [3243, 3131, 3123, 3086, 3074, 3056, 3032, 3022, 3020, 1495, 1483, 1479, 1462, 1436, 1393, 1340, 1324, 1290, 1281, 1192, 1094, 1055, 1026, 965, 884, 810, 732, 555, 430, 393, 349, 301, 265, 245, 193, 175, 169, 157, 148, 133, 110, -140]}, "positions_Å": {"the saddle": "Ru53 -1.42 5.32 12.97; Ru55 1.28 5.34 12.95; Ru60 -0.02 3.19 13.72; Ru61 -0.02 7.42 13.83; C137 0.10 5.98 17.63; C138 0.11 7.21 16.77; S139 -0.22 5.22 14.86; H147 1.06 7.70 16.63; H148 -0.77 7.85 16.77", "the path's end": "Ru53 -1.41 5.32 12.96; Ru55 1.28 5.34 12.93; Ru60 -0.01 3.20 13.75; Ru61 -0.01 7.40 13.81; C137 -0.04 7.32 16.95; C138 0.12 8.26 15.77; S139 -0.27 5.23 14.90; H147 1.11 8.72 15.78; H148 -0.60 9.07 15.80"}, "notes_on_the_results": {"doubts": ["S139–C138 parted between the path's start and intermediate 1, where no saddle was located, so the saddles given are those of other parts of the step.", "Intermediate 1 lies 0.66 eV above the path's start. No path up to it was converged, so a higher saddle may lie there."]}}, {"sort": "loss of an alkene", "equation": "C₄H₉S* → C₄H₈ + SH*", "reacting_bonds": {"where_the_path's_search_began": "with a hydrogen going to an S atom bonded to one C and four Ru, for the first molecule that was tried", "bonds_to_form": ["H145–S139"], "bonds_to_break": ["S139–C138", "C137–H145"]}, "outcome": "Two saddles were found on the path.", "doubts": ["Some of these results are doubtful; see the notes after them."], "values": [{"quantity": "energy of the highest saddle, from the surface before it", "eV": {"r²SCAN+rVV10": 2.04, "optB88-vdW": 1.91, "rev-vdW-DF2": 1.9, "RPBE": 1.89}, "agreement": "The slab's 3 methods with dispersion agree on the sign, and span 0.14 eV, or 7% of r²SCAN+rVV10's value. RPBE, without dispersion, has the same sign as r²SCAN+rVV10."}, {"quantity": "energy of the path's last minimum, from the surface before it. It lies near or above the products apart, and no barrier between the two is known", "eV": {"r²SCAN+rVV10": 1.61, "optB88-vdW": 1.39, "rev-vdW-DF2": 1.5, "RPBE": 1.38}, "agreement": "The slab's 3 methods with dispersion agree on the sign, and span 0.22 eV, or 14% of r²SCAN+rVV10's value. RPBE, without dispersion, has the same sign as r²SCAN+rVV10."}, {"quantity": "reaction energy with the by-product in the gas, from the surface before it", "eV": {"r²SCAN+rVV10": 1.0, "optB88-vdW": 0.9, "rev-vdW-DF2": 0.79, "RPBE": -1.12}, "agreement": "The slab's 3 methods with dispersion agree on the sign, and span 0.21 eV, or 21% of r²SCAN+rVV10's value. RPBE, without dispersion, has the opposite sign to r²SCAN+rVV10."}], "notes": ["Where two minima follow each other on the path, the saddle between them wasn't located. They can differ in conformation or in bonding.", "In optB88-vdW the atoms' moments differ much from r²SCAN+rVV10's in the surface before the step, saddle 1, saddle 2, the path's end and the surface after the step.", "In rev-vdW-DF2 the atoms' moments differ much from r²SCAN+rVV10's in the surface before the step, saddle 1, saddle 2, the path's end and the surface after the step.", "In RPBE the atoms' moments differ much from r²SCAN+rVV10's in the surface before the step, saddle 1, saddle 2, the path's end and the surface after the step."], "states": [{"state": "saddle 2", "is": "a saddle", "energy_eV": 2.04, "lengths_Å": {"H145–S139": 1.48, "S139–C138": 2.9, "C137–H145": 1.69}, "angles_deg": {"C138–S139–H145": 53, "C137–H145–S139": 132}, "imaginary_wavenumber_per_cm": 920, "bonded_neighbours_Å": {"C137": "H146 1.08, C138 1.37, C136 1.51", "C138": "H147 1.08, H148 1.11, C137 1.37, Ru61 2.44", "S139": "H145 1.48, Ru53 2.26, Ru60 2.34, Ru61 2.43, Ru55 2.60", "H145": "S139 1.48"}, "bader_charges_e": {"C137": -0.09, "C138": -0.14, "S139": -0.42, "H145": 0.08}, "moments_muB": {"cell": 0.12, "C137": 0.0, "C138": 0.0, "S139": 0.0, "H145": 0.0}, "work_function_eV": 2.78, "dipole_e_Å": 1.07, "other_bonds_since_the_reactants": "Ru61–C138 formed"}, {"state": "the path's end", "is": "a minimum", "energy_eV": 1.61, "lengths_Å": {"H145–S139": 1.37, "S139–C138": 3.07, "C137–H145": 2.93}, "bonded_neighbours_Å": {"C137": "H146 1.08, C138 1.33, C136 1.49", "C138": "H147 1.08, H148 1.10, C137 1.33", "S139": "H145 1.37, Ru53 2.31, Ru60 2.39, Ru61 2.56, Ru55 2.83", "H145": "S139 1.37"}, "bader_charges_e": {"C137": -0.04, "C138": -0.07, "S139": -0.31, "H145": -0.01}, "moments_muB": {"cell": -0.16, "C137": 0.0, "C138": 0.0, "S139": 0.0, "H145": 0.0}, "work_function_eV": 2.79, "dipole_e_Å": 1.06}, {"state": "the surface after the step", "is": "a minimum", "lengths_Å": {"H145–S139": 1.36}, "bonded_neighbours_Å": {"S139": "H145 1.36, Ru53 2.36, Ru60 2.46, Ru61 2.49, Ru55 2.81", "H145": "S139 1.36"}, "bader_charges_e": {"S139": -0.34, "H145": -0.01}, "moments_muB": {"cell": -0.3, "S139": -0.01, "H145": 0.0}, "work_function_eV": 2.88, "cell's_moment_by_method_muB": {"r²SCAN+rVV10": 0.3, "rev-vdW-DF2": 0.0, "optB88-vdW": 0.0, "RPBE": 0.0}, "dipole_e_Å": 1.02}], "notes_on_the_results": {"doubts": ["S139–C138 parted between the path's start and intermediate 1, where no saddle was located, so the saddles given are those of other parts of the step.", "Intermediate 1 lies 0.66 eV above the path's start. No path up to it was converged, so a higher saddle may lie there."]}}], "rates": {"about": "Rates are by transition-state theory, from each named method's energies on r²SCAN+rVV10's structures, with a value for each temperature. The spread is the range of the methods' logarithms. rev-vdW-DF2 and optB88-vdW are close kin, so their agreement shows little. Gases are ideal, with their translation, rigid rotation, symmetry number and spin. Calculated vibrations are r²SCAN+rVV10's harmonic ones, of the whole molecule and of the surface's light atoms that it engages. A small imaginary one counts as real, and any under 50 cm⁻¹ is raised to that. Estimated vibrations come from a rule of ours, which turns a gas's rigid motions into soft vibrations and is fitted to calculated ones, so their prefactors are only typical ones. On 919 calculated states, most of them outside that fit, it misses the free energy's thermal part by 12% on average (about 13-fold in a rate at 280 °C), and by far more with bulky ligands, so it's shifted to match a like calculated state where there is one. Every site is taken to cover 0.2 nm², to match the calculated one, to ignore its neighbours and to trap each molecule that strikes it while it's empty. Desorption follows from that by detailed balance. “At once” marks a constant over kT/h, about 10¹³ s⁻¹, where this theory fails and no spread is given. A reaction's rate is how fast an unreacted site is converted for good, if that were its only reaction. A product can fall back until its by-product leaves, or until a further step uses it up, which is assumed to take a second. Only the time that a site spends unreacted is counted, so a rate can exceed that step's. A layer's group that leaves as a molecule counts as lost only once it's in the gas. Tunnelling, other conformers and a weakly bound molecule's free gliding are left out, so the spread isn't the whole error. These are single steps on an ideal face, and not rates of growth.", "celsius": [150, 250, 350, 450], "reactions": [{"equation": "C₄H₉S* → C₄H₉* + S*", "note": "By r²SCAN+rVV10 at 150 °C its product mostly falls back, so its rate rests on the assumed further step, and would be higher if that is quicker, as when its parts move apart on the metal or one of them desorbs.", "vibrations": "calculated and estimated", "over_its_transition_state": {"log10_prefactor_per_second_at_250_C": 13.9, "arrhenius_activation_energy_eV_at_250_C": {"r²SCAN+rVV10": 0.79, "rev-vdW-DF2": 0.68, "optB88-vdW": 0.63}, "log10_rate_constant_per_second": {"r²SCAN+rVV10": [4.5, 6.3, 7.5, 8.4], "rev-vdW-DF2": [5.8, 7.3, 8.4, 9.2], "optB88-vdW": [6.4, 7.8, 8.8, 9.5], "spread": [1.9, 1.5, 1.3, 1.1]}}, "log10_reverse_rate_constant_per_second": {"r²SCAN+rVV10": [4.1, 5.9, 7.1, 8.0], "rev-vdW-DF2": [5.2, 6.7, 7.8, 8.6], "optB88-vdW": [5.7, 7.2, 8.2, 9.0], "spread": [1.6, 1.3, 1.1, 1.0]}, "log10_rate_of_first_reaching_its_product_per_site_per_second": {"r²SCAN+rVV10": [4.5, 6.3, 7.5, 8.4], "rev-vdW-DF2": [5.8, 7.3, 8.4, 9.2], "optB88-vdW": [6.4, 7.8, 8.8, 9.5], "spread": [1.9, 1.5, 1.3, 1.1]}, "log10_rate_per_site_per_second_if_it_were_the_only_reaction": {"r²SCAN+rVV10": [0.5, 0.5, 0.5, 0.4], "rev-vdW-DF2": [0.6, 0.6, 0.6, 0.5], "optB88-vdW": [0.6, 0.6, 0.6, 0.5], "spread": [0.1, 0.1, 0.1, 0.1]}}, {"equation": "C₄H₉S* → C₄H₈ + SH*", "vibrations": "estimated", "over_its_transition_state": {"log10_prefactor_per_second_at_250_C": 13.9, "log10_rate_constant_per_second": {"r²SCAN+rVV10": [-9.8, -5.3, -2.2, 0.0], "rev-vdW-DF2": [-8.2, -4.0, -1.1, 1.0], "optB88-vdW": [-8.3, -4.1, -1.2, 0.9], "spread": [1.6, 1.3, 1.1, 1.0]}}, "log10_rate_per_site_per_second_if_it_were_the_only_reaction": {"r²SCAN+rVV10": [-9.8, -5.3, -2.2, 0.0], "rev-vdW-DF2": [-8.2, -4.0, -1.1, 1.0], "optB88-vdW": [-8.3, -4.1, -1.2, 0.9], "spread": [1.6, 1.3, 1.1, 1.0]}}]}, "notes_on_the_results": {"doubts": ["In r²SCAN+rVV10 this slab is slightly lower with weak magnetic moments, which are probably an artefact of the functional.", "The layer is crowded, in that its weakest molecule gains 1.6 eV less than a lone one in r²SCAN+rVV10. Any one molecule's loss can relieve that, so a fast loss may only thin the layer.", "In C₄H₉S* → C₄H₉* + S* nothing was followed to the gas. Its products lie where the path ended, which may be far above their lowest places. So the molecule may decompose nearly as fast as it crosses that top."]}, "run_times": ["r²SCAN+rVV10 relaxation, with the learned potential PET-MAD choosing the steps, 2 runs (136 to 148 atoms): 586 to 972 s each on 32 vCPUs (AMD EPYC).", "r²SCAN+rVV10 single point, with a search for lower electronic states, 13 runs (136 to 148 atoms): 839 to 1,839 s each on 32 vCPUs (AMD EPYC, Intel Xeon).", "search for the step's paths with the learned potential PET-MAD and D3(BJ), 2 runs (148 atoms): 3,184 to 3,929 s each on 32 vCPUs (Intel Xeon).", "r²SCAN+rVV10 search for saddles and their ends in the DFT code, with the learned potential PET-MAD choosing the steps, 2 runs (148 atoms): 6,754 to 9,420 s each on 32 vCPUs (AMD EPYC, Intel Xeon).", "rev-vdW-DF2 single point, with a search for lower electronic states (148 atoms): 368 s on 32 vCPUs (Intel Xeon).", "optB88-vdW single point, with a search for lower electronic states (148 atoms): 234 s on 32 vCPUs (AMD EPYC).", "RPBE single point, with a search for lower electronic states (148 atoms): 210 s on 32 vCPUs (AMD EPYC).", "rev-vdW-DF2 single points on 2 structures in the DFT code, with a search for lower electronic states (148 atoms): 441 s on 32 vCPUs (AMD EPYC).", "optB88-vdW single points on 2 structures in the DFT code, with a search for lower electronic states (148 atoms): 422 s on 32 vCPUs (AMD EPYC).", "RPBE single points on 2 structures in the DFT code, with a search for lower electronic states (148 atoms): 408 s on 32 vCPUs (AMD EPYC).", "r²SCAN+rVV10 relaxation of a molecule in the DFT code, with the learned potential PET-MAD choosing the steps (12 atoms): 16 s on 8 vCPUs (AMD EPYC).", "r²SCAN+rVV10 single point of a molecule in the DFT code, with a search for lower electronic states (12 atoms): 34 s on 8 vCPUs (AMD EPYC).", "rev-vdW-DF2 single point of a molecule in the DFT code, with a search for lower electronic states (12 atoms): 15 s on 8 vCPUs (AMD EPYC).", "optB88-vdW single point of a molecule in the DFT code, with a search for lower electronic states (12 atoms): 15 s on 8 vCPUs (AMD EPYC).", "RPBE single point of a molecule in the DFT code, with a search for lower electronic states (12 atoms): 8 s on 8 vCPUs (AMD EPYC).", "rev-vdW-DF2 single points on 4 structures in the DFT code, with a search for lower electronic states (148 atoms): 834 s on 32 vCPUs (AMD EPYC).", "optB88-vdW single points on 4 structures in the DFT code, with a search for lower electronic states (148 atoms): 926 s on 32 vCPUs (AMD EPYC).", "RPBE single points on 4 structures in the DFT code, with a search for lower electronic states (148 atoms): 947 s on 32 vCPUs (AMD EPYC).", "r²SCAN+rVV10 force constants by finite differences in the DFT code, 2 runs (148 atoms): 4,185 to 6,758 s each on 32 vCPUs (AMD EPYC, Intel Xeon)."]}